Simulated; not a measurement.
{"formula": "ScInSn2", "space_group": "P4/mmm", "property": "electric field gradients and quadrupole couplings", "method": {"name": "r²SCAN", "program": "dft", "known_error": "In our tests on 74 crystals, 83 quadrupole couplings of various elements lay typically 10% from the measured ones, and within 25% four times in five, though small ones can be far off."}, "notes": ["The gradients are for atoms at rest. Vzz is the tensor's principal value of largest size. A coupling is the size of eQVzz/h, for the isotope's tabulated quadrupole moment Q (Stone, IAEA, INDC(NDS)-0833, 2021).", "Spin–orbit coupling is left out, which can move the gradients at and beside In and Sn. In our tests it moved some heavy elements' by next to nothing, and Bi's in Bi₂Se₃ by over half.", "The remaining notes are on the crystal's structure and ground state.", "r²SCAN puts grey tin, the reference for Sn, about 0.1 eV per atom too far below white tin, the metal (against the real difference in Mehl et al., arXiv:2010.07168). So a metal's formation energy can be about 0.1 eV too high for each Sn atom, as our fit to measured intermetallics also finds, with a wide scatter. That changes its energy above the hull only where elemental Sn is a competing phase."], "caution": "Some of these results are doubtful; see the notes after them.", "values": {"sites": {"Sc": {"Vzz_1e21_V_per_m2": -0.11, "asymmetry": 0.0, "isotope": "45Sc", "quadrupole_coupling_size_MHz": 0.576, "highest_NQR_line_MHz": 0.123}, "In": {"Vzz_1e21_V_per_m2": 6.66, "asymmetry": 0.0, "Vzz_axis": "along c", "isotope": "115In", "quadrupole_coupling_size_MHz": 124, "highest_NQR_line_MHz": 20.7}, "Sn": {"Vzz_1e21_V_per_m2": 15.8, "asymmetry": 0.31}}}, "structure": {"cell": {"a": 4.659, "c": 4.382}, "sites": [["Sc", "1a", 0, 0, 0], ["In", "1c", 0.5, 0.5, 0], ["Sn", "2e", 0, 0.5, 0.5]], "relaxed_in": "r²SCAN", "starting_structure": "a calculated one from the Alexandria database"}, "ground_state": {"method": "r²SCAN", "program": "dft", "energy_above_hull_meV_per_atom": 83, "magnetic_order": "none"}, "notes_on_the_results": {"notes": ["By Löwdin's projections, In's p orbital along the axis of Vzz holds 0.60 electrons, and the two across it 0.74 each on average. These counts move charge from anions to cations, so they compare only between sites with like neighbours, and to about 0.03 electron. In our tests an imbalance of under 0.2 electron followed the gradient poorly.", "At Sc and Sn, a coarser mesh of k-points may change the gradient by up to a quarter, or by 0.04 × 10²¹ V/m² where it is small."]}, "run_times": {"this_property": ["r²SCAN single point with electric field gradients (4 atoms, 10,404 k-points): 17 s on 16 vCPUs (Intel Xeon).", "r²SCAN single point with electric field gradients (4 atoms, 4,056 k-points): 32 s on 4 vCPUs (Intel Xeon).", "r²SCAN single point (4 atoms, 2,156 k-points): 40 s on 4 vCPUs (Intel Xeon).", "Together these used 9.3 vCPU-minutes."]}}